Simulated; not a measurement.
{"formula": "BaW2O6", "space_group": "C2/m", "property": "magnetic ground state among collinear orders", "method": {"name": "r²SCAN+U (U = 3 eV on W)", "program": "dft", "known_error": "On oxides and halides with a U in our tests, it told rightly whether a magnet has a net moment or is an antiferromagnet in 158 of 184, missed measured ordered moments by 0.3 μB on average, and gave an order to 10 of 11 that really have none."}, "notes": ["The moments are spins alone, and a site's is that within a sphere whose radius is about 0.4 of its atom's shortest bond. That holds only a third to three quarters of a 4d or 5d ion's spin.", "A label such as O1 counts that element's sites, in the structure's order.", "The values with spin–orbit coupling rest on a further run, with no atom moved and the spins started along c. All the others leave it out.", "The gap in r²SCAN+U may be too narrow, but a U on Mo or W can also open a gap in a crystal that is really a metal.", "The magnetic orders were compared without spin–orbit coupling, which is strong on W, and can change which is lowest.", "A U can give moments to a compound with one d electron that really has none, as it does the metal SrVO₃, and VO₂, whose ions really pair."], "caution": "Some of these results are doubtful; see the notes after them.", "values": {"magnetic_order": "ferromagnetic", "kind_of_order_is_decided_in_this_method": false, "net_moment_μB_per_formula_unit": 2.0, "magnetisation_T": 0.17, "site_moments_μB": {"W": 0.45, "O1": 0.04}, "with_spin_orbit": {"sizes_of_spin_moments_μB": {"W": 0.44}, "net_spin_moment_μB_per_formula_unit": 1.96}, "without_it_on_the_same_k_points": {"sizes_of_spin_moments_μB": {"W": 0.45}, "net_spin_moment_μB_per_formula_unit": 2.0}, "list_of_orders": [{"order": "spins opposed in none of the W–W pairs at 3.06 Å, none at 3.13 Å and all at 5.67 Å", "energy_meV_per_magnetic_atom": -0.1}, {"order": "parallel spins", "energy_meV_per_magnetic_atom": 0}, {"order": "spins opposed in none of the W–W pairs at 3.06 Å, half at 3.13 Å and half at 5.67 Å", "energy_meV_per_magnetic_atom": 10.1}, {"order": "spins opposed in none of the W–W pairs at 3.06 Å, half at 3.13 Å and none at 5.67 Å", "energy_meV_per_magnetic_atom": 10.2}, {"order": "spins opposed in all of the W–W pairs at 3.06 Å, none at 3.13 Å and all at 5.67 Å", "energy_meV_per_magnetic_atom": 22}]}, "structure": {"cell": {"a": 5.133, "b": 9.692, "c": 5.674, "beta": 92.82}, "sites": [["Ba", "2a", 0, 0, 0], ["W", "4h", 0, 0.3424, 0.5], ["O", "4i", 0.3946, 0, 0.6968], ["O", "8j", 0.1925, 0.1902, 0.312]], "relaxed_in": "r²SCAN+U (U = 3 eV on W)", "starting_structure": "a calculated one from the Alexandria database"}, "ground_state": {"method": "r²SCAN+U", "program": "dft", "energy_above_hull_meV_per_atom": 68}, "notes_on_the_results": {"notes": ["By their coarse meshes of k-points, the list's energies can be several meV off.", "Two compounds that might be among its lowest competing phases, W₈O₂₁ (from the Materials Project, space group Pbam, with 116 atoms in its primitive cell) and W₂₅O₇₃ (from the Materials Project, space group P2/c, with 196 atoms in its primitive cell), went uncalculated, so the energy above the hull may be too low.", "The magnetic order is undecided, since the lowest states are too close to rank with confidence. One of them has opposed spins and no net moment, and the values are for another.", "No state is clearly lower than this one, of those found from 14 collinear starts. The list's distances and energies, per W, are from rougher runs with fewer k-points, on the structure relaxed from parallel spins. With the full k-points, and relaxed only where that promised a gain, the best other state lies 0.1 meV per W lower. That is so slight that parallel spins are shown by convention. The gap depends on the order: in r²SCAN+U and on the same k-points, another state, with opposed spins and no net moment, has a gap that is 0.10 eV wider. The list leaves out further states, from +10.3 up.", "The electrons with a U may settle in several states, and this is the lowest that a search found in this cell.", "A U works against bonds between atoms of Mo or W, and favours moments in their place: in our tests with r²SCAN, it removed the pairs of MoO₂'s measured structure, and took the real La₂Mo₂O₇ from 9 to 67 meV per atom above the hull. Here such atoms have moments and lie near enough to bond, so those moments, the structure and any gap may be false, and the crystal may seem more stable than it is."]}}